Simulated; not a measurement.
{"formula": "FeIr2Al8", "space_group": "Immm", "property": "magnetic ground state among collinear orders", "method": {"name": "r²SCAN", "program": "dft", "known_error": "On metals of V to Ni other than oxides and halides in our tests, it told rightly whether a magnet has a net moment or is an antiferromagnet in 82 of 96, made strong magnets' net moments 14% too large on average, and gave moments to 13 of 22 that have no magnetic order. Its competing phases and elements may have used any of our builds. Put on one zero, their energies agreed within 0.13 meV per atom in nine of ten, but about one magnetic run in fifty ended in another state."}, "notes": ["The moments are spins alone, and a site's is that within a sphere whose radius is about 0.4 of its atom's shortest bond.", "The values with spin–orbit coupling rest on a further run, with no atom moved and the spins started along c. All the others leave it out.", "r²SCAN puts the magnetic metals Cr, Fe and Co too low in energy beside many of their compounds, so one that has been made can seem unstable, most of all where that element is among its competing phases.", "Plain r²SCAN's moments in the antiferromagnetic metals that we tested were about right where the measured ones are large, but 1 to 2 μB too high where those are about 2 μB or less. Plain r²SCAN also gives moments, small or large, to many metals that have no magnetic order."], "caution": "Some of these results are doubtful; see the notes after them.", "structure": {"cell": {"a": 4.044, "b": 7.409, "c": 10.76}, "sites": [["Fe", "2a", 0, 0, 0], ["Ir", "4i", 0, 0, 0.2976], ["Al", "4h", 0, 0.1813, 0.5], ["Al", "4j", 0.5, 0, 0.1357], ["Al", "8l", 0, 0.2804, 0.1584]], "relaxed_in": "r²SCAN", "starting_structure": "a calculated one from the Alexandria database"}, "values": {"magnetic_order": "antiferromagnetic", "kind_of_order_is_decided_in_this_method": true, "net_moment_μB_per_formula_unit": 0.0, "site_moments_μB": {"Fe": [1.88, -1.88]}, "with_spin_orbit": {"sizes_of_spin_moments_μB": {"Fe": 1.9}}, "without_it_on_the_same_k_points": {"sizes_of_spin_moments_μB": {"Fe": 1.9}}, "list_of_orders": [{"order": "the ground state's order (spins opposed in all of the Fe–Fe pairs at 4.05 Å, half at 6.83 Å and none at 7.40 Å)", "energy_meV_per_magnetic_atom": -61}, {"order": "spins opposed in all of the Fe–Fe pairs at 4.05 Å, half at 6.83 Å and all at 7.40 Å", "energy_meV_per_magnetic_atom": -34}, {"order": "spins opposed in none of the Fe–Fe pairs at 4.05 Å, half at 6.83 Å and all at 7.40 Å", "energy_meV_per_magnetic_atom": -3.2}, {"order": "parallel spins", "energy_meV_per_magnetic_atom": 0}]}, "ground_state": {"method": "r²SCAN", "program": "dft", "energy_above_hull_meV_per_atom": 42}, "notes_on_the_results": {"notes": ["By their coarse meshes of k-points, the list's energies can be several meV off.", "Spins are opposed in all of the Fe–Fe pairs at 4.04 Å. The spins form alternating (101) layers, 3.8 Å apart.", "This is the lowest state found from ten collinear starts. The list's distances and energies, per Fe, are from rougher runs with fewer k-points, on the structure relaxed from parallel spins. With the two compared states relaxed and with the full k-points, this state lies 70 meV per Fe below parallel spins. The list leaves out further states, from +17.2 up."]}}